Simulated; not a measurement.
{"formula": "CaPdF4", "space_group": "I4/mcm", "property": "vacancy", "of": {"defect": "Ca vacancy", "charge": 0}, "method": {"name": "r²SCAN supercell, relaxed in a fixed cell", "program": "dft", "known_error": "In 25 pure metals the vacancy's energy was 0.3 eV from the measured one on average and up to 1.1 eV off, and five vacancies other than O's in compounds with a gap were 0.2 to 1.1 eV too low; no alloy or metallic compound was checked, and of magnetic compounds only two oxides, whose O vacancies were 0.3 and 0.9 eV too high."}, "notes": ["It is in a supercell of 60 atoms that repeats every 10.2 Å.", "In the compound the chemical potential of Ca is at most its element's, and wherever it is lower, the vacancy costs less by as much.", "Only the neutral defect was calculated, though in a crystal with a gap a charged one may cost less.", "The remaining notes are on the crystal's structure and ground state.", "In our tests on compounds of Rh, Ir, Pd, Pt or Au with oxygen or a halogen, the gap in r²SCAN was typically 30 to 50% narrower than HSE06's, which may itself be too wide."], "caution": "Some of these results are doubtful; see the notes after them.", "structure": {"cell": {"a": 5.529, "c": 10.53}, "sites": [["Ca", "4a", 0, 0, 0.25], ["Pd", "4d", 0, 0.5, 0], ["F", "16l", 0.1766, 0.6766, 0.136]], "relaxed_in": "r²SCAN", "starting_structure": "a calculated one from the Materials Project"}, "values": {"formation_energy_with_its_atom_put_in_its_element_eV": 10.18, "the_same_with_no_atom_moved_eV": 11.18, "element_as": "fcc Ca (space group Fm-3m)", "change_of_net_moment_muB": 2.0}, "ground_state": {"method": "r²SCAN", "program": "dft", "energy_above_hull_meV_per_atom": 8, "magnetic_order": "none"}, "notes_on_the_results": {"notes": ["Relaxing moves the nearest atoms: 8 F by 0.22 Å outwards.", "The crystal's gap in r²SCAN is 1.48 eV, and the vacancy leaves 2.0 holes in the valence band or near it. Electrons or holes crowd the band of so small a cell, and an estimate of that, 0.04 eV, has been taken off the energy.", "Many real oxides, nitrides and halides trap a hole on one or two anions beside a cation's vacancy, and a functional without exact exchange tends to spread it. So such a vacancy's empty levels may lie much deeper in the gap, and nothing here shows that it is a shallow acceptor.", "A learned potential (PET-OMat) gave DFT its first guess, and found no other low minimum by pushing the atoms around this vacancy. Three further starting structures for DFT had a new bond between two of the vacancy's anions. Those gave no clearly lower form.", "The remaining notes are on the crystal's structure and ground state.", "Learned potentials relaxed some other structures of this formula and put them higher, and DFT didn't calculate them, so one may still be lower."]}, "run_times": {"this_property": ["The learned potential PET-OMat, relaxations of a supercell with a vacancy (59 atoms, 1 defect position): 45 s on 16 vCPUs (AMD EPYC).", "r²SCAN relaxation in a fixed cell, 9 runs (2×2×2 k-mesh): from 16 s (59 atoms, 4 steps) to 99 s (59 atoms, spin-polarised, 4 steps) on 16 vCPUs (Intel Xeon), summing to 7.8 min.", "r²SCAN single point, 18 runs (59 atoms, spin-polarised): from 11 s to 91 s (both of those: 2×2×2 k-mesh) on 16 vCPUs, summing to 10 min.", "r²SCAN single point, 2 runs (12 atoms): 9 s (40 k-points) and 10 s (135 k-points) on 4 vCPUs (Intel Xeon).", "Together these used 5.1 vCPU-hours.", "Its runs, timed or not, include those on the perfect crystal, but not any shared ones behind its element's energy."]}}